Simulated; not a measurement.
{"material": "amorphous Si₀.₆Al₀.₄O₁.₈ on monolayer MoSe₂", "family": "amorphous insulators on monolayer channels", "design": {"channel": "MoSe2", "host": "Si", "guest": "Al", "share": 0.4, "nitrogen": 0}, "what": "one periodic stack of amorphous Si₀.₆Al₀.₄O₁.₈ and monolayer MoSe₂, with two interfaces", "formula": "Al20Mo12H8O94Se24Si30", "method": "A stack is periodic, with one perfect trigonal prismatic sheet of 12 formula units between the two faces of a film of the insulator. The film was melted and quenched alone by the learned potential PET-MAD, with every mass set to 25 u, and four hydrogens on each face, which extra anions balance (two H₂O in an oxide). Restraints kept it within 21 Å, the anions apart, and each hydrogen on an anion near its face. That potential, with D3's dispersion, laid the sheet on the film and set the stack's height. Then r²SCAN+rVV10 relaxed its atoms for up to about eight steps at Γ, and r²SCAN at one other k-point lined up the sheet and the film's middle by the potentials at their atoms. The insulator's edges are medians over 6 cells of the glass alone, which PET-MAD quenched and r²SCAN relaxed. They are from PBE0 with 1/ε∞ of exact exchange, in one snapshot of PET-MAD's zero-point and 300 K vibrations. The sheet is cut from the 2H crystal, as r²SCAN+rVV10 relaxes that. Its edges are the free sheet's in HSE06, each moved as spin–orbit coupling moves r²SCAN's. The code is our DFT code, but for the crystal, the spin–orbit shifts and the glass's ε∞, which are VASP's.", "check_against_measurements": {"summary": "This method failed its check, against 20 barriers for holes by photoemission on MoS₂ and WS₂ of one or more layers. A change of insulator was 1.31 eV off (root mean square), where 0.5 was allowed and predicting no change gives 1.28. The values were 1.0 eV off, and the worst, one each of TiO₂ and ZnO, 2.5 eV. Three changes of channel on silica were 0.95 eV off, against 0.57. Six conduction edges by internal photoemission were from 0.4 eV too low to 1.4 eV too high. These figures are from before hydrogen was tethered to the anions in the melt. The channel's gap, which the barrier for electrons subtracts, is unchecked, as are the density, the permittivity and the bonds.", "properties": {}}, "caveats": ["The barriers rest on the dipoles of the film's faces, which the potential and the assumed amount of hydrogen set, and the standard errors leave that out. The potential feels no long-range field, and nothing keeps a film unpolarised. So a stack's barriers are for the film's middle, between faces whose own can differ by 2 eV. An insulator that is grown on a sheet may meet it quite differently, and its screening of the sheet's gap isn't included.", "A stack has a gap if r²SCAN gives it over 0.3 eV at its one k-point. The others are averaged in, and the mean is unsound if they are the majority.", "By our own rule, a cell is partly crystallised if its cations' strongest Bragg peak is over half a perfect crystal's. Glassy ones have 0.15 to 0.4 of it, and some lie between.", "The hybrid's gaps of these glasses can miss those of real films by about 2 eV either way. Silica's is 9.9 eV against a measured 8.9 (Afanas'ev and Stesmans, 2000).", "The quick quench leaves defects in some films, such as molecules of water, or silicon with under four anions."], "this_stack": {"electron_barrier_ev": 1.615, "hole_barrier_ev": 5.296, "r2scan_gap_at_one_k_point_ev": 2.0}, "mean_of_all_stacks": {"electron_barrier_ev": 2.117, "hole_barrier_ev": 4.793, "percent_with_a_gap": 100.0}, "partly_crystallised": false, "strongest_bragg_peak_of_the_cations": 0.178, "closest_pair_across_without_hydrogen": {"atoms": "Se–O", "angstrom": 3.1}, "hydrogens_on_no_anion": 0, "oxygens_with_two_or_more_hydrogens": 0, "silicons_with_under_four_anions": 0, "quench_ps": 14.1, "structure_from_learned_potential": {"lattice_angstrom": [[11.46, 0.0, 0.0], [-5.73, 9.924, 0.0], [0.0, 0.0, 27.613]], "sites_fractional": [["Mo", 0.1664, 0.6601, 0.0534], ["Se", 0.8336, 0.3276, 0.9939], ["Se", 0.8337, 0.3274, 0.1138], ["Mo", 0.3338, 0.9936, 0.0541], ["Se", 0.0004, 0.661, 0.9934], ["Se", 0.0008, 0.6608, 0.1137], ["Mo", 0.1682, 0.1603, 0.0544], ["Se", 0.835, 0.8282, 0.9934], ["Se", 0.8336, 0.8271, 0.1135], ["Mo", 0.3332, 0.4931, 0.0532], ["Se", 0.0035, 0.1618, 0.9948], ["Se", 0.0007, 0.1614, 0.1138], ["Mo", 0.5009, 0.8272, 0.0537], ["Se", 0.1669, 0.4936, 0.9932], ["Se", 0.1655, 0.4929, 0.1126], ["Mo", 0.5014, 0.3271, 0.0544], ["Se", 0.1679, 0.9943, 0.9941], ["Se", 0.1674, 0.9934, 0.1141], ["Mo", 0.6681, 0.6611, 0.0531], ["Se", 0.3348, 0.3259, 0.9944], ["Se", 0.3342, 0.3281, 0.1137], ["Mo", 0.835, 0.9944, 0.0538], ["Se", 0.5002, 0.6604, 0.9934], ["Se", 0.5006, 0.6598, 0.113], ["Mo", 0.6674, 0.1603, 0.054], ["Se", 0.3341, 0.8275, 0.9938], ["Se", 0.3338, 0.8261, 0.1135], ["Mo", 0.8348, 0.4946, 0.0539], ["Se", 0.5006, 0.1603, 0.9942], ["Se", 0.5009, 0.1603, 0.1142], ["Mo", 0.0009, 0.8274, 0.0538], ["Se", 0.6681, 0.4935, 0.9943], ["Se", 0.6685, 0.496, 0.1134], ["Mo", 0.0003, 0.3273, 0.0535], ["Se", 0.668, 0.9939, 0.994], ["Se", 0.6677, 0.9938, 0.1137], ["Si", 0.9965, 0.6212, 0.5857], ["O", 0.9654, 0.3586, 0.4005], ["Si", 0.0197, 0.5639, 0.2862], ["O", 0.8478, 0.0872, 0.3972], ["O", 0.9234, 0.0838, 0.6267], ["Si", 0.7899, 0.5489, 0.6572], ["O", 0.1435, 0.1589, 0.8432], ["O", 0.9704, 0.9479, 0.3785], ["O", 0.8552, 0.1703, 0.229], ["O", 0.2846, 0.7893, 0.8114], ["O", 0.3995, 0.3233, 0.7331], ["Si", 0.2408, 0.8677, 0.4479], ["O", 0.4299, 0.75, 0.3179], ["Al", 0.3235, 0.6617, 0.8114], ["O", 0.4149, 0.2528, 0.2877], ["O", 0.0143, 0.3063, 0.8668], ["O", 0.2048, 0.4115, 0.6104], ["Si", 0.9997, 0.1656, 0.6747], ["O", 0.4314, 0.7053, 0.7586], ["Si", 0.54, 0.8273, 0.36], ["Al", 0.5929, 0.7102, 0.7507], ["O", 0.4744, 0.5825, 0.602], ["O", 0.3927, 0.9295, 0.4349], ["O", 0.3356, 0.939, 0.6018], ["Si", 0.4977, 0.3978, 0.2589], ["Si", 0.8404, 0.521, 0.4965], ["O", 0.8834, 0.9243, 0.5368], ["Si", 0.2421, 0.8505, 0.5594], ["O", 0.0431, 0.7173, 0.7756], ["O", 0.4487, 0.1022, 0.3551], ["Si", 0.9694, 0.7846, 0.2814], ["O", 0.4877, 0.7373, 0.4078], ["Al", 0.8466, 0.9376, 0.5947], ["O", 0.9574, 0.419, 0.258], ["O", 0.9911, 0.6686, 0.2559], ["O", 0.6025, 0.3889, 0.2218], ["O", 0.2175, 0.099, 0.5642], ["O", 0.1573, 0.9095, 0.4125], ["O", 0.9284, 0.0882, 0.7234], ["Si", 0.8606, 0.9995, 0.773], ["O", 0.4471, 0.6678, 0.8538], ["O", 0.7212, 0.7929, 0.6178], ["Al", 0.6757, 0.6571, 0.3302], ["O", 0.991, 0.3162, 0.6756], ["O", 0.4562, 0.1931, 0.5183], ["Si", 0.4035, 0.7245, 0.7004], ["O", 0.7507, 0.8133, 0.4446], ["O", 0.1522, 0.7909, 0.6868], ["Al", 0.2657, 0.1595, 0.6229], ["O", 0.2258, 0.1209, 0.3597], ["O", 0.6182, 0.5788, 0.3914], ["O", 0.9566, 0.9512, 0.7977], ["O", 0.2257, 0.5674, 0.3756], ["O", 0.7931, 0.2838, 0.7421], ["Si", 0.8749, 0.1567, 0.8635], ["O", 0.8883, 0.6548, 0.6976], ["O", 0.6085, 0.1871, 0.4448], ["O", 0.593, 0.5672, 0.7648], ["Si", 0.5885, 0.2777, 0.4844], ["Al", 0.2718, 0.1664, 0.7182], ["O", 0.3052, 0.0784, 0.6705], ["O", 0.5939, 0.982, 0.3682], ["Al", 0.5797, 0.6775, 0.4348], ["O", 0.1519, 0.1811, 0.6726], ["Si", 0.2749, 0.4459, 0.2426], ["O", 0.304, 0.5738, 0.2088], ["O", 0.1893, 0.4923, 0.8188], ["O", 0.9594, 0.5441, 0.339], ["O", 0.6519, 0.5558, 0.6573], ["O", 0.4957, 0.6154, 0.4887], ["Si", 0.9608, 0.2249, 0.3754], ["O", 0.8384, 0.7199, 0.3144], ["Al", 0.8236, 0.7956, 0.4978], ["Si", 0.975, 0.2869, 0.2611], ["Si", 0.2849, 0.6113, 0.3226], ["Si", 0.3466, 0.4303, 0.5933], ["Si", 0.1156, 0.0228, 0.8138], ["O", 0.6972, 0.3977, 0.3717], ["O", 0.8893, 0.0479, 0.8972], ["Al", 0.0333, 0.4739, 0.8449], ["Al", 0.1884, 0.3323, 0.8519], ["O", 0.8508, 0.5933, 0.6026], ["O", 0.7233, 0.375, 0.5165], ["Si", 0.0332, 0.6811, 0.7193], ["O", 0.2023, 0.5031, 0.4799], ["Si", 0.3871, 0.1907, 0.3405], ["O", 0.0838, 0.7817, 0.5755], ["O", 0.5705, 0.3953, 0.4561], ["O", 0.7198, 0.869, 0.7611], ["Si", 0.2927, 0.1117, 0.5138], ["O", 0.8172, 0.6467, 0.5055], ["O", 0.2995, 0.4883, 0.2995], ["O", 0.264, 0.7289, 0.5422], ["O", 0.5674, 0.524, 0.295], ["Al", 0.2585, 0.247, 0.4135], ["O", 0.42, 0.8663, 0.6866], ["Si", 0.4962, 0.4083, 0.7774], ["Al", 0.8696, 0.4479, 0.3868], ["O", 0.6817, 0.8163, 0.3477], ["O", 0.8677, 0.4129, 0.8299], ["Al", 0.3065, 0.9184, 0.6651], ["Al", 0.8157, 0.9248, 0.3915], ["O", 0.0152, 0.5257, 0.7157], ["Al", 0.7396, 0.3406, 0.7913], ["O", 0.6002, 0.5699, 0.8985], ["Si", 0.5991, 0.6563, 0.6387], ["O", 0.247, 0.1531, 0.465], ["O", 0.1016, 0.8801, 0.316], ["O", 0.2717, 0.5944, 0.6837], ["O", 0.9625, 0.2364, 0.3172], ["O", 0.3994, 0.4062, 0.8221], ["O", 0.4307, 0.318, 0.3795], ["Al", 0.1645, 0.4385, 0.4159], ["O", 0.5417, 0.7061, 0.6858], ["Al", 0.4428, 0.5107, 0.8743], ["O", 0.1142, 0.2658, 0.3952], ["O", 0.7419, 0.1616, 0.8814], ["Si", 0.1366, 0.7668, 0.8252], ["O", 0.1832, 0.632, 0.2872], ["O", 0.5965, 0.3499, 0.7919], ["O", 0.3828, 0.4027, 0.226], ["Si", 0.8893, 0.3779, 0.7007], ["O", 0.9555, 0.8769, 0.2393], ["Al", 0.1508, 0.6151, 0.5014], ["Al", 0.5216, 0.0575, 0.402], ["O", 0.3831, 0.3262, 0.6172], ["O", 0.0583, 0.5514, 0.6173], ["O", 0.8432, 0.1033, 0.8082], ["O", 0.2494, 0.9414, 0.5066], ["Al", 0.1404, 0.4831, 0.6485], ["O", 0.3254, 0.4002, 0.5347], ["Si", 0.1077, 0.9553, 0.3659], ["O", 0.2874, 0.4188, 0.9011], ["O", 0.8814, 0.5181, 0.4425], ["O", 0.9808, 0.5529, 0.5293], ["O", 0.1508, 0.7102, 0.4544], ["O", 0.1203, 0.3217, 0.2384], ["Si", 0.3457, 0.4898, 0.4883], ["O", 0.3181, 0.4159, 0.4357], ["O", 0.7898, 0.4066, 0.6657], ["O", 0.0784, 0.6403, 0.8627], ["Si", 0.5892, 0.4224, 0.3987], ["O", 0.2031, 0.0601, 0.7652], ["O", 0.135, 0.9051, 0.8421], ["H", 0.857, 0.0878, 0.2252], ["H", 0.0161, 0.9013, 0.2122], ["H", 0.2631, 0.6245, 0.2203], ["H", 0.6817, 0.3925, 0.2351], ["H", 0.5236, 0.7517, 0.8637], ["H", 0.6627, 0.5478, 0.884], ["H", 0.7554, 0.2243, 0.907], ["H", 0.9722, 0.0473, 0.8913]]}, "structure_after_r2scan": {"lattice_angstrom": [[11.46, 0.0, 0.0], [-5.73, 9.924, 0.0], [0.0, 0.0, 27.613]], "sites_fractional": [["Mo", 0.1473, 0.6145, 0.0536], ["Se", 0.8138, 0.281, 0.9927], ["Se", 0.8142, 0.2815, 0.1133], ["Mo", 0.3145, 0.9474, 0.0538], ["Se", 0.9817, 0.6152, 0.993], ["Se", 0.9805, 0.6143, 0.1137], ["Mo", 0.1495, 0.1145, 0.0541], ["Se", 0.8148, 0.7814, 0.9926], ["Se", 0.8136, 0.7801, 0.1134], ["Mo", 0.3134, 0.4468, 0.0535], ["Se", 0.9836, 0.1141, 0.994], ["Se", 0.9808, 0.1146, 0.1135], ["Mo", 0.4803, 0.7803, 0.0541], ["Se", 0.1475, 0.4484, 0.9931], ["Se", 0.1456, 0.4463, 0.1131], ["Mo", 0.4815, 0.2812, 0.0535], ["Se", 0.1486, 0.9481, 0.9935], ["Se", 0.1475, 0.947, 0.1141], ["Mo", 0.6482, 0.6146, 0.0526], ["Se", 0.3147, 0.2807, 0.9934], ["Se", 0.3154, 0.2815, 0.114], ["Mo", 0.814, 0.9468, 0.0535], ["Se", 0.4794, 0.614, 0.9936], ["Se", 0.4821, 0.6132, 0.1133], ["Mo", 0.6477, 0.1141, 0.0534], ["Se", 0.3144, 0.7808, 0.9934], ["Se", 0.3138, 0.7806, 0.1141], ["Mo", 0.8149, 0.448, 0.0531], ["Se", 0.4807, 0.114, 0.9933], ["Se", 0.4818, 0.1149, 0.1138], ["Mo", 0.9809, 0.7812, 0.0534], ["Se", 0.6482, 0.4472, 0.9929], ["Se", 0.6489, 0.4492, 0.1128], ["Mo", 0.9804, 0.2812, 0.053], ["Se", 0.646, 0.9458, 0.9937], ["Se", 0.6479, 0.9477, 0.1138], ["Si", 0.0027, 0.6308, 0.5873], ["O", 0.9693, 0.3639, 0.4007], ["Si", 0.0225, 0.5688, 0.2875], ["O", 0.852, 0.0931, 0.3975], ["O", 0.9371, 0.1008, 0.623], ["Si", 0.7985, 0.5619, 0.6598], ["O", 0.1445, 0.1804, 0.8392], ["O", 0.9744, 0.9517, 0.3816], ["O", 0.858, 0.1699, 0.2313], ["O", 0.3077, 0.8177, 0.8147], ["O", 0.4145, 0.3383, 0.7326], ["Si", 0.2458, 0.8749, 0.4494], ["O", 0.4329, 0.7545, 0.3192], ["Al", 0.3395, 0.685, 0.8142], ["O", 0.4213, 0.2583, 0.2895], ["O", 0.009, 0.3317, 0.8621], ["O", 0.2139, 0.4265, 0.618], ["Si", 0.0084, 0.1765, 0.6728], ["O", 0.443, 0.7226, 0.7605], ["Si", 0.5429, 0.8323, 0.3611], ["Al", 0.6014, 0.7229, 0.753], ["O", 0.482, 0.5958, 0.6044], ["O", 0.3978, 0.932, 0.4372], ["O", 0.3451, 0.9486, 0.6016], ["Si", 0.5015, 0.4037, 0.2605], ["Si", 0.8435, 0.5254, 0.4978], ["O", 0.8917, 0.9309, 0.5365], ["Si", 0.2491, 0.8584, 0.5601], ["O", 0.0738, 0.7412, 0.774], ["O", 0.4495, 0.1075, 0.3587], ["Si", 0.9734, 0.7908, 0.2817], ["O", 0.4911, 0.7433, 0.4091], ["Al", 0.8567, 0.9502, 0.5941], ["O", 0.9611, 0.4239, 0.2599], ["O", 0.9925, 0.6722, 0.2571], ["O", 0.6094, 0.3987, 0.2245], ["O", 0.2217, 0.1071, 0.5654], ["O", 0.1674, 0.9211, 0.4134], ["O", 0.931, 0.0819, 0.7178], ["Si", 0.8722, 0.0092, 0.7702], ["O", 0.4599, 0.6827, 0.8555], ["O", 0.7292, 0.8076, 0.6179], ["Al", 0.6789, 0.6629, 0.3312], ["O", 0.9954, 0.3234, 0.6775], ["O", 0.46, 0.1996, 0.5201], ["Si", 0.416, 0.7439, 0.7027], ["O", 0.7537, 0.8199, 0.4455], ["O", 0.1609, 0.7991, 0.6834], ["Al", 0.2723, 0.1717, 0.6235], ["O", 0.228, 0.1274, 0.3604], ["O", 0.6221, 0.5851, 0.3931], ["O", 0.9656, 0.9605, 0.7964], ["O", 0.2305, 0.5731, 0.3766], ["O", 0.7961, 0.2881, 0.7433], ["Si", 0.8674, 0.1924, 0.8516], ["O", 0.9002, 0.6669, 0.6998], ["O", 0.6114, 0.1916, 0.4469], ["O", 0.6055, 0.581, 0.7643], ["Si", 0.592, 0.2836, 0.486], ["Al", 0.2851, 0.1828, 0.718], ["O", 0.3153, 0.0913, 0.6703], ["O", 0.5962, 0.987, 0.3695], ["Al", 0.5826, 0.6836, 0.4363], ["O", 0.1615, 0.193, 0.6723], ["Si", 0.2778, 0.4508, 0.2425], ["O", 0.3107, 0.5793, 0.2087], ["O", 0.2015, 0.516, 0.8183], ["O", 0.9616, 0.5501, 0.3403], ["O", 0.6629, 0.5732, 0.6593], ["O", 0.4977, 0.6208, 0.49], ["Si", 0.9652, 0.2306, 0.3754], ["O", 0.8409, 0.7282, 0.3143], ["Al", 0.8305, 0.8025, 0.4976], ["Si", 0.9785, 0.2911, 0.2609], ["Si", 0.2874, 0.616, 0.3231], ["Si", 0.3514, 0.4442, 0.5969], ["Si", 0.1243, 0.0429, 0.8133], ["O", 0.6999, 0.403, 0.3734], ["O", 0.8138, 0.0845, 0.8951], ["Al", 0.0462, 0.5066, 0.8408], ["Al", 0.1897, 0.3516, 0.85], ["O", 0.8586, 0.6052, 0.6049], ["O", 0.7261, 0.3805, 0.5184], ["Si", 0.0473, 0.6936, 0.719], ["O", 0.2037, 0.5115, 0.4801], ["Si", 0.39, 0.1965, 0.3421], ["O", 0.0909, 0.7909, 0.5758], ["O", 0.5732, 0.4003, 0.4575], ["O", 0.7254, 0.8821, 0.7646], ["Si", 0.2967, 0.1189, 0.5152], ["O", 0.8185, 0.6509, 0.5045], ["O", 0.2993, 0.4919, 0.2998], ["O", 0.2704, 0.7376, 0.5418], ["O", 0.5668, 0.5274, 0.2981], ["Al", 0.2614, 0.2537, 0.4149], ["O", 0.4324, 0.886, 0.6888], ["Si", 0.5091, 0.4222, 0.778], ["Al", 0.8724, 0.4525, 0.3878], ["O", 0.6847, 0.8214, 0.3492], ["O", 0.899, 0.4693, 0.8139], ["Al", 0.317, 0.9325, 0.6652], ["Al", 0.8191, 0.9304, 0.3921], ["O", 0.0274, 0.5353, 0.7131], ["Al", 0.7472, 0.346, 0.795], ["O", 0.6044, 0.5769, 0.8994], ["Si", 0.6084, 0.672, 0.6403], ["O", 0.2514, 0.1604, 0.4663], ["O", 0.1035, 0.8831, 0.3179], ["O", 0.2828, 0.6159, 0.6861], ["O", 0.9679, 0.2432, 0.3175], ["O", 0.4097, 0.4226, 0.8209], ["O", 0.433, 0.3242, 0.3812], ["Al", 0.1666, 0.444, 0.4166], ["O", 0.5529, 0.7237, 0.6875], ["Al", 0.4478, 0.5195, 0.8749], ["O", 0.118, 0.2716, 0.396], ["O", 0.7343, 0.2186, 0.8436], ["Si", 0.1575, 0.7944, 0.8259], ["O", 0.1859, 0.6391, 0.2888], ["O", 0.6051, 0.3608, 0.7942], ["O", 0.3858, 0.4061, 0.2277], ["Si", 0.8928, 0.3853, 0.703], ["O", 0.9675, 0.8869, 0.2399], ["Al", 0.1523, 0.6225, 0.5024], ["Al", 0.5248, 0.0618, 0.4042], ["O", 0.3906, 0.3379, 0.617], ["O", 0.0676, 0.561, 0.6166], ["O", 0.8734, 0.1301, 0.801], ["O", 0.2548, 0.9496, 0.5076], ["Al", 0.1449, 0.4994, 0.6545], ["O", 0.3214, 0.4139, 0.5383], ["Si", 0.1117, 0.9612, 0.3671], ["O", 0.2891, 0.4294, 0.8994], ["O", 0.8858, 0.5168, 0.4445], ["O", 0.9834, 0.5609, 0.5309], ["O", 0.1496, 0.7184, 0.4561], ["O", 0.1233, 0.3274, 0.2379], ["Si", 0.3462, 0.4979, 0.4902], ["O", 0.319, 0.4206, 0.4382], ["O", 0.7957, 0.4186, 0.6682], ["O", 0.0973, 0.6691, 0.8638], ["Si", 0.592, 0.4285, 0.4002], ["O", 0.2113, 0.0773, 0.7646], ["O", 0.1505, 0.93, 0.8417], ["H", 0.8809, 0.1319, 0.2044], ["H", 0.0108, 0.8935, 0.2094], ["H", 0.2631, 0.627, 0.2153], ["H", 0.6948, 0.4131, 0.2359], ["H", 0.5348, 0.7631, 0.8687], ["H", 0.6701, 0.5577, 0.886], ["H", 0.6751, 0.1968, 0.8713], ["H", 0.8782, 0.0724, 0.9141]]}, "definitions": "The barrier for holes is the channel's valence edge less the insulator's, and that for electrons is the insulator's conduction edge less the channel's. By our own rule, the glass's valence edge passes over one filled level for every 20 anions, which in oxides usually puts it 0.2 to 0.7 eV under the highest, and with nitrogen can put it further. Its conduction edge passes over up to as many empty levels that are spread over fewer than ten atoms.", "run_times": ["r²SCAN and HSE06 on the channel in our DFT code, 2 runs (3 to 12 atoms): 10 to 58 s each on 16 vCPUs (AMD EPYC).", "melt, quench and vibrations of the glass with PET-MAD, 6 runs (112 atoms): 2,626 to 3,510 s each on 4 vCPUs (AMD EPYC).", "r²SCAN relaxation of the glass in our DFT code, 6 runs (112 atoms): 91 to 248 s each on 16 vCPUs (AMD EPYC, Intel Xeon).", "levels of the glass in our DFT code, once with HSE06 and twice with dielectric-dependent PBE0, 6 runs (112 atoms): 170 to 353 s each on 16 vCPUs (AMD EPYC, Intel Xeon).", "melt and quench of the film with PET-MAD, 16 runs (152 atoms): 1,633 to 2,027 s each on 4 vCPUs (AMD EPYC).", "relaxation of the sheet on the film with PET-MAD and D3, 16 runs (188 atoms): 135 to 854 s each on 4 vCPUs (AMD EPYC, Intel Xeon).", "r²SCAN+rVV10 relaxation of the stack in our DFT code, 16 runs (188 atoms): 65 to 359 s each on 16 vCPUs (AMD EPYC, Intel Xeon)."]}